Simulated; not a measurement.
{"formula": "LiCdBO3", "space_group": "P-1", "property": "phonon spectrum", "method": {"name": "harmonic phonons by finite displacements in r²SCAN", "program": "The DFT code for the forces and phonopy 4.13 for the interpolation, with our own scripts for the force constants and sums", "known_error": "In our tests of r²SCAN on insulators without moments, the highest optical frequency at Γ, without any longitudinal shift, was typically 1.3% from the measured one (91 crystals) and the entropy at 298 K 1.2% (62), with nine in ten within about 6 and 4%, but one soft polar mode was 30% too low."}, "notes": ["The force constants are from frozen waves at 8 distinct wavevectors, on a superlattice that is at least 10 Å across.", "The LO–TO splitting is from Born charges and ε∞ found by perturbation theory with r²SCAN.", "The optical frequencies at Γ are without the shift of the longitudinal modes.", "The sums over the modes are given whether or not the crystal survives to each temperature, and leave out anharmonicity and thermal expansion.", "An instability between the calculated wavevectors could be missed, as could a weak one to a uniform strain.", "The Debye temperature is that of a Debye spectrum with the same mean frequency, and can lie far from the usual one, which rests on the sound waves.", "The dispersion's lines are in the reciprocal axes of the conventional cell, and run from Γ up to the wave that doubles the primitive cell. A point with * is interpolated, which is least sure for the lowest branches, and can make a real mode imaginary. At ζ = 0 the longitudinal modes have their shift for that direction.", "Wavevectors q are in the reciprocal axes of the conventional cell.", "The remaining notes are on the crystal's structure and ground state.", "The gap in r²SCAN is typically 20 to 30% too narrow, by our tests."], "structure": {"cell": {"a": 5.2, "b": 5.248, "c": 6.106, "alpha": 89.5, "beta": 67.56, "gamma": 60.96}, "sites": [["Li", "2i", 0.0657, 0.3651, 0.1654], ["Cd", "2i", 0.3437, 0.7411, 0.2656], ["B", "2i", 0.3016, 0.933, 0.7675], ["O", "2i", 0.1303, 0.8558, 0.6821], ["O", "2i", 0.2234, 0.224, 0.8038], ["O", "2i", 0.4589, 0.2839, 0.1762]], "relaxed_in": "r²SCAN", "starting_structure": "a measured one from the Crystallography Open Database"}, "values": {"has_imaginary_modes": false, "highest_frequency_cm-1": 1379, "optical_frequencies_at_gamma_cm-1": [72, 93, 128, 153, 175, 201, 230, 236, 252, 263, 271, 293, 328, 341, 353, 375, 377, 486, 496, 520, 538, 619, 625, 631, 633, 706, 754, 921, 930, 1203, 1211, 1256, 1264], "highest_longitudinal_frequency_at_gamma_cm-1": 1378, "frequencies_at_zone_boundary_cm-1": {"q = (0, 0, 1/2)": [43, 64, 75, 82, 109, 118, 165, 192, 204, 240, 246, 249, 259, 268, 313, 317, 343, 351, 379, 430, 489, 495, 522, 538, 620, 621, 633, 635, 741, 749, 926, 926, 1217, 1224, 1259, 1259], "q = (1/2, 1/2, 1/2)": [60, 75, 96, 101, 107, 125, 144, 177, 216, 221, 232, 274, 288, 289, 322, 324, 342, 342, 382, 386, 479, 499, 515, 521, 620, 628, 630, 639, 706, 756, 929, 938, 1213, 1228, 1283, 1328], "q = (1/2, 0, 0)": [63, 71, 93, 96, 115, 128, 159, 192, 210, 241, 248, 265, 291, 300, 307, 310, 321, 354, 374, 377, 491, 497, 523, 529, 615, 626, 626, 645, 730, 742, 932, 935, 1231, 1247, 1265, 1296], "q = (1/2, 0, 1/2)": [68, 74, 81, 96, 111, 130, 168, 170, 219, 230, 237, 254, 280, 302, 318, 330, 337, 344, 370, 372, 488, 493, 524, 529, 612, 621, 635, 643, 706, 755, 932, 937, 1192, 1266, 1290, 1316], "q = (0, 1/2, 0)": [71, 74, 85, 91, 108, 112, 177, 188, 188, 223, 268, 268, 292, 309, 318, 325, 331, 352, 359, 391, 488, 497, 503, 525, 617, 618, 624, 651, 707, 753, 927, 939, 1213, 1225, 1257, 1365], "q = (1/2, 1/2, 0)": [72, 83, 88, 93, 95, 141, 155, 190, 215, 229, 246, 263, 298, 303, 313, 315, 329, 335, 360, 386, 480, 492, 520, 529, 622, 626, 634, 635, 728, 744, 932, 932, 1228, 1229, 1283, 1318], "q = (0, 1/2, 1/2)": [72, 82, 85, 103, 104, 146, 170, 178, 195, 218, 277, 280, 305, 308, 312, 317, 331, 340, 364, 376, 482, 499, 505, 528, 614, 619, 627, 641, 732, 742, 932, 933, 1192, 1248, 1277, 1344]}, "dispersion_cm-1": {"(ζ, 0, 0)": {"ζ = 0": [0, 0, 0, 72, 93, 128, 155, 175, 208, 236, 243, 263, 271, 272, 293, 328, 341, 358, 376, 377, 496, 504, 538, 561, 619, 625, 633, 634, 723, 754, 921, 930, 1211, 1247, 1256, 1283], "ζ = 1/4*": [56, 57, 85, 93, 100, 130, 160, 188, 200, 237, 245, 258, 267, 287, 294, 327, 334, 360, 371, 377, 496, 499, 534, 546, 618, 622, 630, 639, 725, 749, 928, 931, 1222, 1244, 1261, 1290], "ζ = 1/2": [63, 71, 93, 96, 115, 128, 159, 192, 210, 241, 248, 265, 291, 300, 307, 310, 321, 354, 374, 377, 491, 497, 523, 529, 615, 626, 626, 645, 730, 742, 932, 935, 1231, 1247, 1265, 1296]}, "(0, ζ, 0)": {"ζ = 0": [0, 0, 0, 72, 93, 128, 153, 175, 201, 236, 248, 257, 263, 271, 293, 328, 341, 362, 377, 379, 496, 512, 538, 562, 619, 627, 631, 633, 706, 754, 921, 930, 1205, 1211, 1256, 1370], "ζ = 1/4*": [43, 58, 84, 99, 104, 128, 160, 185, 196, 226, 247, 261, 270, 284, 300, 330, 333, 360, 370, 389, 495, 506, 524, 538, 616, 623, 627, 646, 707, 754, 925, 934, 1209, 1218, 1256, 1368], "ζ = 1/2": [71, 74, 85, 91, 108, 112, 177, 188, 188, 223, 268, 268, 292, 309, 318, 325, 331, 352, 359, 391, 488, 497, 503, 525, 617, 618, 624, 651, 707, 753, 927, 939, 1213, 1225, 1257, 1365]}, "(0, 0, ζ)": {"ζ = 0": [0, 0, 0, 72, 93, 128, 175, 191, 212, 230, 236, 253, 263, 271, 293, 328, 341, 375, 377, 434, 488, 496, 520, 538, 619, 626, 631, 633, 738, 754, 921, 930, 1211, 1228, 1256, 1264], "ζ = 1/4*": [29, 39, 65, 75, 90, 125, 176, 190, 207, 232, 243, 255, 260, 270, 298, 319, 347, 364, 379, 432, 488, 496, 521, 538, 619, 624, 632, 634, 739, 751, 923, 929, 1213, 1227, 1257, 1262], "ζ = 1/2": [43, 64, 75, 82, 109, 118, 165, 192, 204, 240, 246, 249, 259, 268, 313, 317, 343, 351, 379, 430, 489, 495, 522, 538, 620, 621, 633, 635, 741, 749, 926, 926, 1217, 1224, 1259, 1259]}}, "density_of_states": {"bin_width_cm-1": 100, "percent_of_modes": [11, 12, 15, 17, 5, 6, 11, 6, 0, 6, 0, 1, 8, 2]}, "mean_frequency_cm-1": 483, "mean_frequency_by_element_cm-1": {"Li": 448, "Cd": 124, "B": 887, "O": 481}, "debye_temperature_of_the_mean_frequency_K": 927, "widest_gap_cm-1": 249, "branch_groups": [{"branches": 20, "range_cm-1": [0, 437], "kinetic_energy_percent": {"O": 52, "Cd": 30, "Li": 12}}, {"branches": 4, "range_cm-1": [478, 576], "kinetic_energy_percent": {"Li": 78, "O": 20}}, {"branches": 4, "range_cm-1": [604, 651], "kinetic_energy_percent": {"O": 82, "Li": 11}}, {"branches": 2, "range_cm-1": [705, 757], "kinetic_energy_percent": {"B": 76, "O": 23}}, {"branches": 2, "range_cm-1": [921, 939], "kinetic_energy_percent": {"O": 98}}, {"branches": 4, "range_cm-1": [1188, 1379], "kinetic_energy_percent": {"B": 73, "O": 27}}], "zero_point_energy_meV_per_atom": 89.9, "vibrational_free_energy_meV_per_atom": {"50 K": 90, "100 K": 88, "200 K": 80, "298 K": 65, "600 K": -12, "1000 K": -165}, "vibrational_entropy_J_per_K_mol_atoms": {"50 K": 1.5, "100 K": 4.7, "200 K": 11.5, "298 K": 17.4, "600 K": 30.8, "1000 K": 42.4}, "isochoric_heat_capacity_J_per_K_mol_atoms": {"50 K": 2.9, "100 K": 6.9, "200 K": 12.9, "298 K": 16.5, "600 K": 21.6, "1000 K": 23.5}, "isochoric_specific_heat_at_298_K_J_per_g_K": 0.557, "mean_on_site_force_constant_N_per_m": {"Li": 88, "Cd": 150, "B": 603, "O": 309}, "rms_displacement_along_one_axis_at_298_K_Å": {"Li": 0.109, "Cd": 0.094, "B": 0.083, "O": 0.097}, "rms_displacement_along_one_axis_at_0_K_Å": {"Li": 0.079, "Cd": 0.04, "B": 0.053, "O": 0.059}, "rms_displacement_by_axis_at_298_K_Å": {"Li": {"a": 0.101, "b": 0.098, "c": 0.122}, "Cd": {"a": 0.095, "b": 0.092, "c": 0.099}, "B": {"a": 0.079, "b": 0.079, "c": 0.087}, "O": {"a": 0.09, "b": 0.088, "c": 0.104}}}, "ground_state": {"method": "r²SCAN", "program": "dft", "energy_above_hull_meV_per_atom": 0, "magnetic_order": "none"}, "notes_on_the_results": {"notes": ["The zone's boundary is listed only where a wave doubles the cell. The softest mode there has 67% of its kinetic energy on Cd and 24% on O, and moves the atoms mostly along b."]}, "run_times": {"this_property": ["r²SCAN single point, 37 runs (12 atoms, 192 k-points): 21 to 34 s each on 4 vCPUs, summing to 15 min.", "r²SCAN single point, 126 runs (24 atoms, 96 k-points): 10 to 18 s each on 16 vCPUs (AMD EPYC), summing to 28 min.", "r²SCAN DFPT permittivity and Born charges with their ground state (12 atoms, 80 k-points, further k-points of its own for the field's response): 16 s on 16 vCPUs (AMD EPYC).", "phonopy, phonon spectrum and thermal properties from given force constants (12 atoms): 20 s on 4 vCPUs (Intel Xeon).", "phonopy, phonon density of states from given force constants (12 atoms): 11 s on 4 vCPUs (Intel Xeon).", "phonopy, phonon dispersion from given force constants (12 atoms): 2 s on 4 vCPUs (Intel Xeon).", "Together these used 8.5 vCPU-hours."]}}